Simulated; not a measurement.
{"formula": "C12H24INaO6", "space_group": "R-3", "property": "surface energy and band edges", "of": {"face": "(1 0 -1 1)", "terminations": ["2 H, with H at 0.12 Å beneath it as cut", "HO, with H at 0.42 Å beneath it as cut"]}, "method": {"name": "r²SCAN+rVV10 on a slab", "program": "dft"}, "notes": ["The cut breaks 1.8 Na–O (2.32 Å) bonds per nm², besides 3.7 H–I (3.33 Å) contacts, for the two new faces together.", "The slab's two sides differ, so its energy and stress are their means, and any pair of numbers is in the order of the terminations.", "The slab is bare and stoichiometric. A learned potential (PET-OMat) chose its cut.", "The values leave out spin–orbit coupling.", "The remaining notes are on the crystal's structure and ground state.", "The gap in r²SCAN+rVV10 is typically 20 to 30% too narrow, by our tests.", "With spin–orbit coupling a gap in r²SCAN+rVV10 is usually too narrow, so it needn't be nearer the real one than the gap without."], "caution": "Some of these results are doubtful; see the notes after them.", "structure": {"cell": {"a": 10.627, "c": 12.274}, "sites": [["Na", "3a", 0, 0, 0], ["H", "18f", -0.0008, 0.4863, 0.305], ["H", "18f", 0.0159, 0.8857, 0.2509], ["H", "18f", 0.0315, 0.7316, 0.2143], ["H", "18f", 0.0216, 0.7528, 0.7202], ["C", "18f", 0.0149, 0.5262, 0.3885], ["C", "18f", 0.0411, 0.2225, 0.7852], ["O", "18f", 0.0769, 0.2079, 0.8951], ["I", "3b", 0, 0, 0.5]], "relaxed_in": "r²SCAN+rVV10", "starting_structure": "a measured one from the Crystallography Open Database", "slab": {"atoms": 132, "thickness_A": 22.1, "surface_cell": {"a": 7.37, "b": 7.37, "gamma": 92.2}}}, "values": {"mean_surface_energy_J_per_m2": null, "ionisation_energy_eV": null, "electron_affinity_eV": null}, "ground_state": {"method": "r²SCAN+rVV10", "program": "dft", "energy_above_hull_meV_per_atom": 199, "magnetic_order": "none"}, "notes_on_the_results": {"notes": ["As cut, the slab has an electric field inside, from a polar cut or from charge that passes between its sides, and it wasn't relaxed. Another termination of this face needn't have one. Such a field tilts a slab's levels, and makes its energy depend on its thickness. So its figures are unreliable, and none is given as a value.", "The remaining notes are on the crystal's structure and ground state.", "Its volume ends 5% smaller than in the measured structure from which it began."], "on_the_method": {"known_error": "None applies, since it gives no value."}}, "run_times": {"this_property": ["The learned potential PET-OMat, first guess at the structure, which DFT may not use (44 atoms): 11 s on 4 vCPUs (AMD EPYC).", "The learned potential PET-OMat, screening and relaxations of candidate slabs, 7 runs: from 9 s (at most 128 atoms) to 18 min (at most 200 atoms, 10 faces) on 16 vCPUs, summing to 54 min.", "r²SCAN+rVV10 single point, 20 runs: from 7 s (44 atoms, 30 k-points) to 17 min (220 atoms, 36 k-points, cell with vacuum) on 16 vCPUs, summing to 41 min.", "r²SCAN+rVV10 single point (44 atoms, 24 k-points): 23 s on 4 vCPUs (Intel Xeon).", "r²SCAN+rVV10 relaxation in a fixed cell, 6 runs (6 k-points, cell with vacuum): from 54 s (88 atoms, 7 steps) to 4.7 min (176 atoms, 15 steps) on 16 vCPUs (Intel Xeon), summing to 15 min.", "r²SCAN+rVV10 single point with band energies, 4 runs: from 8 s (44 atoms, 3×3×3 k-mesh, bands at 1 k-point) to 3.0 min (176 atoms, 6 k-points, bands at 17 k-points, cell with vacuum) on 16 vCPUs (Intel Xeon), summing to 5.8 min.", "HSE06 single point with band energies (44 atoms, 3×3×3 k-mesh, bands at 2 k-points): 34 s on 16 vCPUs (AMD EPYC).", "HSE06 single point, 3 runs (4 k-points, cell with vacuum): from 41 s (88 atoms) to 2.5 min (132 atoms) on 16 vCPUs, summing to 4.8 min.", "Together these used 32 vCPU-hours.", "These runs were for 5 cuts of its faces together."]}}